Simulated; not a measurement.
{"formula": "TiTaNb", "space_group": "P3m1", "property": "magnetic moments under pressure", "method": {"name": "r²SCAN, from cells of slightly less and more volume with the shape and atoms relaxed, at 0 K", "program": "dft", "known_error": "In our tests of r²SCAN on three strongly magnetic metals, the net moment's fall with pressure was within 12% of the measured one in two of them, but three times too small in YFe₂, and in 29 crystals whose d ln m/d ln V was 1 or more, another meta-GGA found no magnetic order in half, and typically differed by a factor of two in the rest."}, "notes": ["The values leave out spin–orbit coupling."], "caution": "The crystal's structure or ground state is in some doubt; see the notes after the results.", "values": {"log_moment_slope_with_log_volume": 12.0, "hydrostatic_bulk_modulus_GPa": 154}, "structure": {"cell": {"a": 4.631, "c": 2.865}, "sites": [["Ti", "1a", 0, 0, 0], ["Ta", "1b", "1/3", "2/3", 0.3905], ["Nb", "1c", "2/3", "1/3", 0.6703]], "relaxed_in": "r²SCAN", "starting_structure": "a calculated one from the Alexandria database"}, "ground_state": {"method": "r²SCAN", "program": "dft", "energy_above_hull_meV_per_atom": 35, "magnetic_order": "antiferromagnetic", "kind_of_order_is_decided_in_this_method": false}, "notes_on_the_results": {"notes": ["With 2% less and more volume (steps of 0.02 in ln V), and the shape and atoms relaxed, in the same magnetic order, the pressure changes by +3.17 and −2.98 GPa, which is a bulk modulus of 154 GPa. Each 1% of volume changes a by 0.30% and c by 0.39%.", "The integral of the spin density's size, which is 0.26 μB per atom, changes by −26.78% when squeezed and by +21.15% when stretched, so d ln m/d ln V is 11.98.", "The remaining notes are on the crystal's structure and ground state.", "The magnetic order is undecided, since the lowest states are too close to rank with confidence. DFT often gives a metal weak moments that the real one lacks, so this one's may not be real."]}, "run_times": {"this_property": ["r²SCAN relaxation in a fixed cell, 7 runs (6 atoms, 972 k-points, spin-polarised): from 13 s (2 steps) to 22 s (1 step) on 16 vCPUs (Intel Xeon), summing to 2.3 min."]}}